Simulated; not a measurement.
{"formula": "C17H15N3S2", "space_group": "P-1", "property": "electric field gradients and quadrupole couplings", "method": {"name": "r²SCAN+rVV10", "program": "dft", "known_error": "In our tests on 74 crystals, 83 quadrupole couplings of various elements lay typically 10% from the measured ones, and within 25% four times in five, though small ones can be far off."}, "notes": ["The gradients are for atoms at rest. Vzz is the tensor's principal value of largest size. A coupling is the size of eQVzz/h, for the isotope's tabulated quadrupole moment Q (Stone, IAEA, INDC(NDS)-0833, 2021). A site's number counts its element's sites in the structure's order.", "Our tests had no ²H, and no ¹⁴N in a molecule. Where water or a CH₃, NH₃ or NH₄ group turns, a measured coupling is an average, and can be far smaller.", "The remaining notes are on the crystal's structure and ground state.", "In a crystal of molecules, the gap in r²SCAN+rVV10 was typically 35 to 45% narrower than by G₀W₀ in our tests."], "caution": "Some of these results are doubtful; see the notes after them.", "values": {"sites": {"C1": {"Vzz_1e21_V_per_m2": 2.64, "asymmetry": 0.35}, "C2": {"Vzz_1e21_V_per_m2": -3.05, "asymmetry": 0.05}, "C3": {"Vzz_1e21_V_per_m2": 1.97, "asymmetry": 0.14}, "C4": {"Vzz_1e21_V_per_m2": 2.14, "asymmetry": 0.42}, "C5": {"Vzz_1e21_V_per_m2": -2.72, "asymmetry": 0.18}, "C6": {"Vzz_1e21_V_per_m2": 3.11, "asymmetry": 0.11}, "C7": {"Vzz_1e21_V_per_m2": 2.4, "asymmetry": 0.24}, "C8": {"Vzz_1e21_V_per_m2": 3.01, "asymmetry": 0.16}, "C9": {"Vzz_1e21_V_per_m2": 2.86, "asymmetry": 0.2}, "C10": {"Vzz_1e21_V_per_m2": 2.98, "asymmetry": 0.04}, "C11": {"Vzz_1e21_V_per_m2": 3.5, "asymmetry": 0.36}, "C12": {"Vzz_1e21_V_per_m2": -2.12, "asymmetry": 0.48}, "C13": {"Vzz_1e21_V_per_m2": 2.91, "asymmetry": 0.04}, "C14": {"Vzz_1e21_V_per_m2": -1.84, "asymmetry": 0.35}, "C15": {"Vzz_1e21_V_per_m2": 2.65, "asymmetry": 0.24}, "C16": {"Vzz_1e21_V_per_m2": -2.84, "asymmetry": 0.45}, "C17": {"Vzz_1e21_V_per_m2": 3.21, "asymmetry": 0.07}, "H1": {"Vzz_1e21_V_per_m2": 2.88, "asymmetry": 0.06, "isotope": "2H", "quadrupole_coupling_size_MHz": 0.199, "highest_NQR_line_MHz": 0.152}, "H2": {"Vzz_1e21_V_per_m2": 2.87, "asymmetry": 0.08, "isotope": "2H", "quadrupole_coupling_size_MHz": 0.198, "highest_NQR_line_MHz": 0.153}, "H3": {"Vzz_1e21_V_per_m2": 2.89, "asymmetry": 0.07, "isotope": "2H", "quadrupole_coupling_size_MHz": 0.2, "highest_NQR_line_MHz": 0.153}, "H4": {"Vzz_1e21_V_per_m2": 2.89, "asymmetry": 0.07, "isotope": "2H", "quadrupole_coupling_size_MHz": 0.2, "highest_NQR_line_MHz": 0.153}, "H5": {"Vzz_1e21_V_per_m2": 2.9, "asymmetry": 0.07, "isotope": "2H", "quadrupole_coupling_size_MHz": 0.2, "highest_NQR_line_MHz": 0.154}, "H6": {"Vzz_1e21_V_per_m2": 2.91, "asymmetry": 0.06, "isotope": "2H", "quadrupole_coupling_size_MHz": 0.201, "highest_NQR_line_MHz": 0.154}, "H7": {"Vzz_1e21_V_per_m2": 2.89, "asymmetry": 0.06, "isotope": "2H", "quadrupole_coupling_size_MHz": 0.2, "highest_NQR_line_MHz": 0.153}, "H8": {"Vzz_1e21_V_per_m2": 2.63, "asymmetry": 0.07, "isotope": "2H", "quadrupole_coupling_size_MHz": 0.182, "highest_NQR_line_MHz": 0.139}, "H9": {"Vzz_1e21_V_per_m2": 2.87, "asymmetry": 0.06, "isotope": "2H", "quadrupole_coupling_size_MHz": 0.199, "highest_NQR_line_MHz": 0.152}, "H10": {"Vzz_1e21_V_per_m2": 2.87, "asymmetry": 0.06, "isotope": "2H", "quadrupole_coupling_size_MHz": 0.198, "highest_NQR_line_MHz": 0.151}, "H11": {"Vzz_1e21_V_per_m2": 2.48, "asymmetry": 0.3, "isotope": "2H", "quadrupole_coupling_size_MHz": 0.171, "highest_NQR_line_MHz": 0.141}, "H12": {"Vzz_1e21_V_per_m2": 2.9, "asymmetry": 0.04, "isotope": "2H", "quadrupole_coupling_size_MHz": 0.2, "highest_NQR_line_MHz": 0.152}, "H13": {"Vzz_1e21_V_per_m2": 2.89, "asymmetry": 0.06, "isotope": "2H", "quadrupole_coupling_size_MHz": 0.2, "highest_NQR_line_MHz": 0.153}, "H14": {"Vzz_1e21_V_per_m2": 2.63, "asymmetry": 0.07, "isotope": "2H", "quadrupole_coupling_size_MHz": 0.182, "highest_NQR_line_MHz": 0.139}, "H15": {"Vzz_1e21_V_per_m2": 2.86, "asymmetry": 0.07, "isotope": "2H", "quadrupole_coupling_size_MHz": 0.198, "highest_NQR_line_MHz": 0.151}, "N1": {"Vzz_1e21_V_per_m2": -5.97, "asymmetry": 0.76, "Vzz_axis": "at 88° to the line to its nearest atom, an H", "isotope": "14N", "quadrupole_coupling_size_MHz": 2.95, "highest_NQR_line_MHz": 2.77}, "N2": {"Vzz_1e21_V_per_m2": -9.04, "asymmetry": 0.15, "Vzz_axis": "at 88° to its shortest bond (to C)", "isotope": "14N", "quadrupole_coupling_size_MHz": 4.47, "highest_NQR_line_MHz": 3.51}, "N3": {"Vzz_1e21_V_per_m2": -5.35, "asymmetry": 0.99, "isotope": "14N", "quadrupole_coupling_size_MHz": 2.64, "highest_NQR_line_MHz": 2.64}, "S1": {"Vzz_1e21_V_per_m2": -19.3, "asymmetry": 0.92, "isotope": "33S", "quadrupole_coupling_size_MHz": 32.4, "highest_NQR_line_MHz": 18.4}, "S2": {"Vzz_1e21_V_per_m2": -20.3, "asymmetry": 0.99, "isotope": "33S", "quadrupole_coupling_size_MHz": 34.1, "highest_NQR_line_MHz": 19.7}}}, "structure": {"cell": {"a": 5.588, "b": 11.35, "c": 12.001, "alpha": 101.1, "beta": 91.7, "gamma": 99.26}, "sites": [["C", "2i", 0.0386, 0.3601, 0.103], ["C", "2i", 0.0376, 0.7526, 0.8675], ["C", "2i", 0.0636, 0.7502, 0.4988], ["C", "2i", 0.0818, 0.1498, 0.091], ["C", "2i", 0.1209, 0.2177, 0.4417], ["C", "2i", 0.1493, 0.7147, 0.2093], ["C", "2i", 0.2093, 0.8379, 0.2063], ["C", "2i", 0.2378, 0.3749, 0.0373], ["C", "2i", 0.2785, 0.1658, 0.0245], ["C", "2i", 0.3151, 0.6551, 0.2551], ["C", "2i", 0.3182, 0.3035, 0.4023], ["C", "2i", 0.3457, 0.7064, 0.7261], ["C", "2i", 0.3602, 0.2792, 0.9983], ["C", "2i", 0.4013, 0.1064, 0.313], ["C", "2i", 0.3966, 0.1574, 0.7035], ["C", "2i", 0.4365, 0.903, 0.2517], ["C", "2i", 0.4577, 0.2804, 0.702], ["H", "2i", -0.0286, 0.6658, 0.1754], ["H", "2i", 0.0199, 0.0618, 0.1126], ["H", "2i", 0.0564, 0.5652, 0.8681], ["H", "2i", 0.0817, 0.655, 0.4762], ["H", "2i", 0.08, 0.883, 0.1687], ["H", "2i", 0.198, 0.8163, 0.4704], ["H", "2i", 0.2196, 0.107, 0.6703], ["H", "2i", 0.2416, 0.3679, 0.3607], ["H", "2i", 0.296, 0.4634, 0.016], ["H", "2i", 0.2684, 0.5593, 0.2576], ["H", "2i", 0.295, 0.8711, 0.8048], ["H", "2i", 0.3257, 0.3257, 0.6671], ["H", "2i", 0.3706, 0.0896, 0.9939], ["H", "2i", 0.439, 0.3568, 0.4743], ["H", "2i", 0.5159, 0.292, 0.9477], ["N", "2i", 0.2338, 0.7793, 0.8014], ["N", "2i", 0.4587, 0.2316, 0.3222], ["N", "2i", 0.4936, 0.9721, 0.7494], ["S", "2i", 0.1669, 0.067, 0.4012], ["S", "2i", 0.2693, 0.5555, 0.6848]], "relaxed_in": "r²SCAN+rVV10", "starting_structure": "a measured one from the Crystallography Open Database"}, "ground_state": {"method": "r²SCAN+rVV10", "program": "dft", "energy_above_hull_meV_per_atom": 219, "magnetic_order": "none"}, "notes_on_the_results": {"notes": ["By Löwdin's projections, N1's p orbital along the axis of Vzz holds 1.54 electrons, and the two across it 1.25 each on average; N2's p orbital along the axis of Vzz holds 1.57 electrons, and the two across it 1.17 each on average; N3's p orbital along the axis of Vzz holds 1.51 electrons, and the two across it 1.24 each on average. These counts move charge from anions to cations, so they compare only between sites with like neighbours, and to about 0.03 electron. In our tests such counts followed large changes of a gradient, but not always those of about 10%.", "Where the asymmetry is near 1, Vzz's sign and axis say little."]}, "run_times": {"this_property": ["r²SCAN+rVV10 single point with electric field gradients (74 atoms, 60 k-points): 39 s on 16 vCPUs (Intel Xeon).", "r²SCAN+rVV10 single point (74 atoms, 60 k-points): 71 s on 16 vCPUs (Intel Xeon).", "Together these used 29 vCPU-minutes."]}}